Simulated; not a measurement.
{"material": "amorphous Al₃₈La₃₂Hf₃₀ oxide", "family": "amorphous high-κ oxides", "design": {"base": "La", "second": "Hf", "second_percent": 30, "third": "Al", "third_percent": 38, "fourth": null, "fourth_percent": 0, "nitrogen": 0}, "nominal_atomic_percent": {"Al": 14.34, "Hf": 11.32, "La": 12.08, "O": 62.26}, "method": "One cell of this glass, which learned potentials quenched from the melt and DFT then relaxed. One cell's values scatter about the glass's. Springs kept the hot anions from pairing. So fast a quench leaves more disorder than a real glass has, and the composition may really crystallise or unmix. VASP then calculated the cells in r²SCAN+rVV10 at one k-point, without spin. A cell counts as relaxed if no force is over 0.15 eV/Å. A learned potential proposes how the ions follow a strain or a field, and directions in which it slides are pinned. That can leave one cell's modulus a fifth too high. The moduli are Voigt's averages, an upper bound. Neighbours are counted within 1.32 times the cation's usual distance to its three nearest anions, and their means are over the cations. The mean bond length averages each kind of bond's median. The formation energy is from the elements' crystals and molecules, whose runs had their own cutoff and k-meshes, with no correction. The electrons' responses are plain r²SCAN's. The spectrum is of independent electrons on a finer mesh, with the empty bands raised by HSE06's shift. Tauc's line is fitted where α is 30,000 to 200,000 per cm, and no gap is given where it ends well below the cells' lowest transitions. The index is at 633 nm, from ε∞ in a finite field, with that spectrum's dispersion.", "check_against_measurements": {"summary": "Against measurements on dense films and bulk glasses of oxides and oxynitrides, this method's mean error, and its root-mean-square error in a change, were: density 1% low and 5% (45 cases); Young's modulus 18% low and 21% (29 cases); index 1% high and 3% (34 cases); dielectric constant κ 3% low and 37% (76 cases); Tauc gap 13% low and 23% (31 cases, and 1 with no value). Over amorphous materials of all sorts, they were 1% high and 2% for 50 bond lengths, and 1% high and 13% for 53 coordination numbers. No formation energy or thermal conductivity was compared.", "properties": {"density": {"bar": "met", "least_change_taken_as_resolved": "12%"}, "Young's modulus": {"bar": "missed, with an error in a change of 21% (23% among films), against a bar of 11% and 64% for predicting no change", "least_change_taken_as_resolved": "26%"}, "refractive index": {"bar": "missed, with an error in a change of 4.1% among films, against a bar of 3.5% and 19% for predicting no change", "least_change_taken_as_resolved": "7%"}, "dielectric constant κ": {"bar": "missed, with an error in a change of 37% (45% among films), against a bar of 15% and 90% for predicting no change", "least_change_taken_as_resolved": "57%"}, "Tauc gap": {"bar": "missed, with an error in a change of 23%, against a bar of 9% and 39% for predicting no change", "least_change_taken_as_resolved": "26%"}, "mean bond length": {"bar": "missed, with an error in a change of 2.7% among films, against a bar of 2% and 22% for predicting no change", "least_change_taken_as_resolved": "4%"}, "mean coordination number": {"bar": "missed, with an error in a change of 13% (15% among films), against a bar of 10% and 69% for predicting no change", "least_change_taken_as_resolved": "17%"}}}, "known_limit": "In the comparison with measurements, five of nine films with much La or Zr had a calculated κ of 1.6 to 1.8 times the measured one, though two of LaLuO₃ had a third too little. So a rise in κ that comes from adding either may not be real.", "atoms_in_the_cell": {"Al": 14, "Hf": 11, "La": 12, "O": 61}, "density_g_per_cm3": 6.188, "youngs_modulus_gpa": 105.654, "mean_coordination": 5.703, "mean_bond_length_angstrom": 2.164, "formation_energy_ev_per_atom": -3.547, "static_dielectric_constant": 18.113, "refractive_index": 1.928, "tauc_gap_ev": 5.512, "bulk_modulus_gpa": 113.078, "shear_modulus_gpa": 39.298, "electronic_dielectric_constant": 3.624, "hse06_gap_between_levels_at_gamma_ev": 5.355, "failures": [], "structure_from_the_learned_potential": {"cubic_cell_side_angstrom": 11.034, "positions_angstrom": {"Al": [[3.392, 0.569, 4.178], [0.881, 6.23, 4.987], [1.697, 4.082, 9.28], [4.836, 6.933, 1.183], [1.696, 7.143, 8.044], [2.441, 0.858, 8.888], [4.162, 6.315, 8.931], [9.277, 8.648, 1.624], [9.034, 0.204, 6.744], [8.776, 3.284, 6.181], [4.992, 1.696, 1.944], [6.479, 9.688, 1.967], [4.049, 9.277, 7.446], [3.906, 4.212, 0.056]], "Hf": [[6.384, 4.288, 8.555], [1.611, 4.523, 1.814], [4.786, 4.538, 3.147], [9.418, 5.312, 3.419], [6.872, 7.148, 3.324], [5.635, 2.313, 5.37], [6.185, 9.642, 5.527], [3.961, 10.396, 0.42], [9.711, 2.849, 1.278], [3.588, 8.357, 3.826], [7.117, 3.974, 0.538]], "La": [[8.616, 6.494, 6.413], [10.294, 9.432, 9.011], [1.568, 7.78, 0.705], [0.545, 2.841, 4.578], [9.737, 5.828, 10.174], [0.873, 0.308, 1.689], [5.897, 0.713, 8.941], [10.195, 2.049, 9.065], [3.244, 3.897, 6.672], [6.811, 7.923, 9.718], [8.389, 1.008, 3.502], [0.18, 9.208, 4.688]], "O": [[3.677, 0.945, 10.269], [0.713, 7.614, 9.426], [6.093, 5.477, 1.695], [2.876, 1.935, 5.156], [9.099, 8.38, 10.935], [7.253, 5.433, 10.082], [5.582, 2.554, 3.332], [4.664, 7.055, 10.45], [3.464, 10.862, 7.876], [8.852, 4.822, 1.492], [0.69, 2.763, 1.954], [2.947, 3.965, 3.206], [10.239, 6.936, 4.691], [5.059, 0.381, 4.924], [7.75, 2.301, 1.546], [8.736, 7.228, 2.549], [2.052, 9.949, 0.188], [0.466, 5.786, 0.735], [0.025, 4.301, 8.995], [9.779, 1.851, 6.527], [5.646, 6.137, 7.934], [3.34, 7.865, 8.223], [0.77, 0.32, 9.057], [1.018, 7.359, 6.48], [3.741, 8.449, 1.686], [10.203, 1.11, 0.396], [8.095, 4.205, 7.506], [5.479, 2.639, 7.384], [4.79, 6.65, 3.446], [10.967, 9.04, 2.028], [4.972, 3.224, 1.029], [6.345, 8.041, 1.31], [3.448, 0.873, 2.331], [8.805, 7.477, 8.434], [8.485, 0.279, 8.431], [0.458, 5.1, 3.401], [9.754, 4.495, 5.432], [1.502, 4.737, 5.726], [7.764, 10.884, 5.576], [2.452, 10.109, 3.982], [9.535, 3.105, 3.337], [8.181, 9.934, 2.238], [2.168, 2.6, 8.401], [3.497, 5.581, 1.22], [10.686, 0.473, 3.77], [5.721, 0.156, 1.458], [10.181, 9.923, 6.654], [5.389, 9.817, 10.245], [9.083, 3.493, 10.52], [7.268, 7.996, 5.163], [4.194, 8.825, 5.71], [4.477, 4.538, 9.504], [6.577, 2.801, 9.92], [7.535, 5.512, 4.206], [7.533, 2.509, 5.248], [5.852, 9.535, 7.544], [2.459, 5.557, 8.512], [1.918, 7.348, 3.947], [5.73, 9.188, 3.509], [4.987, 4.233, 5.141], [2.23, 3.756, 10.925]]}}, "structure_relaxed_by_dft": {"cubic_cell_side_angstrom": 11.018, "positions_angstrom": {"Al": [[3.394, 0.565, 4.17], [0.876, 6.222, 4.971], [1.705, 4.066, 9.262], [4.825, 6.925, 1.18], [1.7, 7.129, 8.032], [2.441, 0.859, 8.877], [4.163, 6.302, 8.913], [9.259, 8.637, 1.63], [9.004, 0.207, 6.737], [8.766, 3.289, 6.165], [4.988, 1.7, 1.931], [6.463, 9.675, 1.956], [4.052, 9.259, 7.437], [3.896, 4.209, 0.054]], "Hf": [[6.376, 4.278, 8.534], [1.614, 4.511, 1.818], [4.78, 4.53, 3.138], [9.399, 5.303, 3.41], [6.862, 7.145, 3.314], [5.626, 2.305, 5.357], [6.175, 9.623, 5.52], [3.949, 10.388, 0.431], [9.699, 2.839, 1.265], [3.594, 8.344, 3.817], [7.104, 3.979, 0.538]], "La": [[8.6, 6.491, 6.395], [10.286, 9.409, 9.009], [1.552, 7.775, 0.741], [0.552, 2.837, 4.573], [9.732, 5.815, 10.148], [0.869, 0.3, 1.7], [5.896, 0.712, 8.936], [10.167, 2.051, 9.035], [3.249, 3.909, 6.653], [6.807, 7.91, 9.706], [8.363, 1.024, 3.483], [0.19, 9.206, 4.696]], "O": [[3.666, 0.946, 10.258], [0.717, 7.594, 9.418], [6.078, 5.473, 1.683], [2.873, 1.929, 5.146], [9.086, 8.379, 10.92], [7.246, 5.429, 10.065], [5.583, 2.545, 3.323], [4.657, 7.04, 10.433], [3.454, 10.837, 7.866], [8.829, 4.805, 1.485], [0.686, 2.752, 1.951], [2.936, 3.947, 3.215], [10.222, 6.934, 4.675], [5.052, 0.369, 4.906], [7.735, 2.293, 1.532], [8.73, 7.205, 2.536], [2.037, 9.933, 0.18], [0.45, 5.776, 0.749], [0.033, 4.284, 8.973], [9.759, 1.849, 6.516], [5.637, 6.112, 7.901], [3.346, 7.844, 8.206], [0.764, 0.336, 9.05], [1.008, 7.353, 6.471], [3.745, 8.451, 1.676], [10.175, 1.088, 0.413], [8.105, 4.204, 7.503], [5.478, 2.652, 7.369], [4.783, 6.641, 3.438], [10.947, 9.022, 2.042], [4.958, 3.231, 1.037], [6.336, 8.023, 1.312], [3.448, 0.86, 2.318], [8.795, 7.468, 8.418], [8.456, 0.281, 8.425], [0.459, 5.093, 3.4], [9.746, 4.495, 5.413], [1.492, 4.74, 5.727], [7.732, 10.886, 5.575], [2.449, 10.092, 3.97], [9.518, 3.098, 3.326], [8.163, 9.908, 2.256], [2.192, 2.592, 8.387], [3.485, 5.575, 1.225], [10.652, 0.462, 3.768], [5.72, 0.164, 1.459], [10.151, 9.905, 6.65], [5.409, 9.815, 10.261], [9.071, 3.485, 10.5], [7.26, 7.983, 5.157], [4.195, 8.799, 5.705], [4.477, 4.531, 9.491], [6.566, 2.795, 9.905], [7.516, 5.495, 4.186], [7.522, 2.521, 5.241], [5.85, 9.52, 7.542], [2.461, 5.547, 8.501], [1.924, 7.328, 3.935], [5.714, 9.175, 3.502], [4.985, 4.223, 5.129], [2.221, 3.747, 10.912]]}}, "run_times": ["melt and quench on the learned potential PET-MAD-S 1.6 (with VASP's single points, to correct its pressure), 6 runs (98 to 101 atoms): 3,887 to 5,449 s each on 4 vCPUs (Intel Xeon).", "r²SCAN+rVV10 relaxation in VASP, 6 runs (98 to 101 atoms): 343 to 942 s each on 16 vCPUs (AMD EPYC, Intel Xeon).", "r²SCAN response to a field in VASP, 4 runs (98 atoms): 1,644 to 2,717 s each on 16 vCPUs (AMD EPYC).", "r²SCAN+rVV10 force constants in VASP, 4 runs (98 atoms): 636 to 1,732 s each on 16 vCPUs (AMD EPYC).", "r²SCAN+rVV10 elastic constants in VASP, 6 runs (98 to 101 atoms): 1,160 to 1,899 s each on 16 vCPUs (AMD EPYC, Intel Xeon).", "HSE06 levels in VASP, 4 runs (98 atoms): 293 to 331 s each on 16 vCPUs (AMD EPYC).", "r²SCAN optical spectrum in VASP, 4 runs (98 atoms): 720 to 1,255 s each on 16 vCPUs (AMD EPYC)."]}